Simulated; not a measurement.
{"material": "amorphous In₅₁Zn₂₂Sn₁₈Hf₉ oxide", "nominal_atomic_percent": {"Hf": 3.56, "In": 20.2, "O": 60.4, "Sn": 7.13, "Zn": 8.71}, "how_its_cells_were_made": "The learned potential PET-MAD-S 1.6 cooled 6 melts of about 99 atoms (starting temperature 3000 to 3800 K) at 66 to 220 K/ps, with its pressure corrected to DFT's, to 45% of their starting temperature, and then to 300 K in a few ps. VASP, in r²SCAN+rVV10 without spin, then relaxed each glass's atoms and volume at 0 K. Springs kept the hot anions from pairing. So fast a quench leaves more disorder than a real glass has, and the composition may really crystallise or unmix.", "cell": "Number 2 of 6. One cell's values scatter about the glass's.", "atoms_in_the_cell": {"Hf": 3, "In": 20, "O": 59, "Sn": 7, "Zn": 9}, "structure": {"method": "A learned potential's quench, last relaxed in r²SCAN+rVV10 by our DFT code.", "cubic_cell_side_angstrom": 10.856, "positions_angstrom": {"Hf": [[0.47, 7.85, 4.5], [6.54, 2.78, 6.27], [8.42, 6.41, 9.41]], "In": [[3.61, 3.11, 9.11], [5.83, 5.53, 3.86], [3.11, 2.8, 5.77], [0.1, 6.79, 1.24], [5.33, 5.52, 7.78], [10.25, 0.83, 0.05], [7.99, 7.37, 6.28], [1.29, 5.94, 6.93], [4.27, 0.14, 7.93], [2.58, 2.1, 1.43], [8.51, 0.54, 2.89], [3.3, 7.42, 2.1], [10.51, 8.92, 9.03], [2.69, 6.34, 9.67], [5.58, 0.94, 0.28], [1.02, 4.85, 3.94], [8.78, 4.4, 3.9], [2.71, 10.0, 0.13], [4.28, 7.91, 5.78], [9.69, 3.53, 6.89]], "O": [[9.31, 10.68, 9.28], [7.79, 4.75, 10.71], [3.39, 9.46, 9.06], [4.62, 2.57, 1.56], [1.0, 10.66, 9.94], [10.53, 3.35, 4.92], [2.11, 4.69, 8.42], [7.96, 4.1, 5.77], [5.01, 0.34, 4.09], [2.15, 1.35, 4.56], [2.87, 1.7, 7.52], [10.03, 5.17, 2.39], [8.93, 7.88, 8.07], [9.57, 8.48, 5.28], [5.04, 3.48, 7.44], [8.03, 2.4, 7.75], [4.34, 7.3, 8.1], [1.58, 3.29, 2.79], [10.06, 0.42, 4.32], [10.19, 8.01, 2.76], [6.26, 8.63, 5.95], [9.86, 2.87, 10.56], [5.02, 6.0, 5.66], [9.43, 10.33, 1.38], [3.55, 9.92, 6.13], [1.59, 8.53, 1.14], [8.22, 10.57, 6.57], [6.88, 3.96, 2.96], [7.21, 1.56, 4.64], [6.68, 0.91, 2.0], [5.91, 0.89, 6.86], [7.14, 1.49, 9.96], [1.36, 9.55, 3.91], [0.22, 2.57, 8.06], [4.07, 1.18, 9.83], [3.29, 0.1, 1.98], [7.31, 9.66, 3.55], [0.77, 0.95, 1.79], [7.74, 6.45, 4.27], [6.09, 9.94, 8.72], [9.33, 2.51, 2.63], [9.78, 7.45, 10.49], [1.27, 7.47, 8.49], [2.29, 4.62, 5.59], [7.34, 5.91, 7.7], [1.96, 2.76, 10.41], [4.17, 8.67, 3.57], [2.12, 7.59, 5.83], [5.19, 9.69, 0.55], [9.92, 4.98, 8.53], [6.62, 7.12, 10.18], [0.54, 10.06, 7.3], [4.95, 6.07, 2.1], [10.71, 6.03, 5.39], [1.13, 5.45, 0.01], [4.54, 4.91, 9.78], [4.98, 3.16, 4.8], [1.61, 6.64, 3.07], [3.81, 7.49, 0.06]], "Sn": [[6.61, 10.5, 5.32], [5.76, 2.24, 3.18], [0.51, 3.93, 9.61], [7.65, 0.34, 8.38], [5.19, 8.44, 9.71], [0.31, 1.89, 3.57], [3.1, 10.47, 4.07]], "Zn": [[5.76, 5.57, 0.37], [0.31, 9.76, 2.15], [10.04, 10.29, 5.96], [1.1, 0.87, 8.18], [8.44, 8.1, 3.48], [2.15, 8.94, 7.4], [9.1, 3.9, 1.2], [8.0, 3.17, 9.62], [5.6, 9.77, 2.47]]}}, "density": {"method": "The volume that VASP's r²SCAN+rVV10 gave after the learned potential's quench.", "known_error": "It was 4% from the measured density (root mean square) in 45 oxide glasses and dense films.", "g_per_cm3": 6.74}, "thermal_conductivity": {"method": "Calculated by the harmonic theory of Allen and Feldman, in r²SCAN+rVV10 without spin, by our plane-wave PAW DFT code. That relaxed the cell's atoms again at its volume, to 0.003 eV/Å, and found its force constants by perturbation theory, at 500 eV and Γ. They were interpolated to 4×4×4 wavevectors, with the long-ranged forces of the Born charges. A mode's diffusivity sums its couplings to the others by the heat flux, and we gave that sum's delta function a Gaussian's standard deviation of 1 meV, which is four spacings of the lower half of the modes. The modes have Bose–Einstein statistics, and the structure is frozen at every temperature. Anharmonicity, the long free paths of sound waves, any electrons' heat and a film's interfaces are left out.", "known_error": "It usually reads low, and it failed its check on films. For about 55 bulk oxide glasses at room temperature, it gave a median 0.8 of the measured value, and 0.65 to 1.1 for eight in ten. About a quarter of those were measured as diffusivities, which we multiplied by our own heat capacities. For 19 oxide and nitride films the median was 0.8 too, but that range was 0.5 to 1.6, and it predicted the changes between one laboratory's films no better than assuming none. In–Zn and In–Ga–Zn oxides read 0.45 to 0.75, and no oxide of Hf or Zr could be checked. Other temperatures are nearly unchecked, and the cold values can be much lower still, as Si₃N₄'s was at 100 K.", "at_300_k_w_per_m_k": 0.777, "along_x_y_and_z_at_300_k_w_per_m_k": [0.744, 0.792, 0.794], "by_temperature_w_per_m_k": {"100 K": 0.439, "150 K": 0.576, "200 K": 0.669, "250 K": 0.733, "300 K": 0.777, "400 K": 0.829, "500 K": 0.858, "600 K": 0.874}}, "dielectric_response": {"method": "Perturbation theory in r²SCAN+rVV10 by our DFT code, on a shifted 2×2×2 mesh, with the ions' part from the harmonic modes at Γ. One soft mode can dominate that part in a cell.", "known_error": "These weren't themselves checked against measurements. In 356 oxide cells both constants were a median 2% above those of a method in VASP, whose static constant erred by about 25% against measured oxides. That one was 1.6 to 1.8 times too high for five of nine films with much La or Zr, and only 0.4 to 0.6 of the four highest measured constants, those of Nb₂O₅, SrTa₂O₆, LaLuO₃ and a bismuth borate.", "electronic_dielectric_constant": 4.28, "static_dielectric_constant": 15.9, "mean_born_charges_e": {"Hf": 4.88, "In": 3.26, "O": -2.16, "Sn": 4.01, "Zn": 2.19}}, "notes_on_the_results": {"remarks": ["1 of the 6 melts showed Bragg peaks at first, and ended amorphous only when cooled again, faster."]}, "run_times": ["r²SCAN+rVV10 relaxation, perturbation theory with a field and Allen–Feldman sums in our DFT code (98 atoms): 639 s on 16 vCPUs (AMD EPYC)."]}